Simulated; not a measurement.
{"series": "Adatoms at a close-packed step of Pd(100)", "what_changes": "the adatom", "about": "These values are gathered from the members' own records, and the series may have further members that aren't given here. A pair of members is compared in the methods that have both. The methods disagree on it if two put it in opposite orders, each by more than any stated margin, and it's otherwise too close to tell if one is within that margin. Signs are counted likewise. A percentage is null where the mean size is within the margin. Agreement between methods doesn't show that they're right.", "quantities": [{"quantity": "barrier for hopping along the step's foot, in eV", "methods_and_checks": ["Plane-wave PAW in the DFT code. Sites and paths were searched on a learned potential that was corrected to each member's first method, and were converged in every semilocal one, while any hybrid's values are single points. The steps lie only four to six rows apart, and wider terraces weren't tried. That, the slab's thinness and its k-mesh can each move a small value by a large part of itself. A barrier for hopping is the highest saddle on the lowest route that was found from the adatom's lowest site to a copy of it, less that site's energy. Against 5 measured barriers along steps, r²SCAN+rVV10's median error is 35% (0.27 eV), and against 10 measured Ehrlich–Schwoebel barriers it is 0.15 eV (120% of their mean size), with 0.68 eV the worst. PBEsol's are 39% and 136%, and RPBE's 30% and 98%. Always guessing the median measured value would err by 18% and 0.05 eV (44%), so both miss our marks. It was noticed afterwards that one measured descent probably counts from a trap at the step's brink. Counted so, r²SCAN+rVV10's median error falls to 0.10 eV (85%), which still misses. Real steps have kinks, at which descent can be easier."], "members": [{"member": "Mg", "note": "Its own record lists a doubt.", "PBEsol": 0.386, "r²SCAN+rVV10": 0.408, "RPBE": 0.379}, {"member": "Al", "note": "Its own record lists a doubt.", "PBEsol": 0.702, "r²SCAN+rVV10": 0.711, "RPBE": 0.672}, {"member": "Ti", "note": "Its own record lists a doubt, and the adatom is only metastable on the surface.", "PBEsol": 0.815, "r²SCAN+rVV10": 0.81, "RPBE": 0.747}, {"member": "Cr", "note": "Its own record lists a doubt.", "PBEsol": 0.609, "r²SCAN+rVV10": 0.461, "RPBE": 0.493}, {"member": "Mn", "note": "Its own record lists a doubt.", "PBEsol": 0.539, "r²SCAN+rVV10": 0.494, "RPBE": 0.453}, {"member": "Fe", "note": "Its own record lists a doubt.", "PBEsol": 0.748, "r²SCAN+rVV10": 0.722, "RPBE": 0.652}, {"member": "Co", "note": "Its own record lists a doubt.", "PBEsol": 0.738, "r²SCAN+rVV10": 0.61, "RPBE": 0.616}, {"member": "Ni", "note": "Its own record lists a doubt.", "PBEsol": 0.653, "r²SCAN+rVV10": 0.575, "RPBE": 0.538}, {"member": "Cu", "note": "Its own record lists a doubt.", "PBEsol": 0.523, "r²SCAN+rVV10": 0.526, "RPBE": 0.431}, {"member": "Zn", "note": "Its own record lists a doubt.", "PBEsol": 0.514, "r²SCAN+rVV10": 0.533, "RPBE": 0.433}, {"member": "Zr", "note": "Its own record lists a doubt, and the adatom is only metastable on the surface.", "PBEsol": 0.709, "r²SCAN+rVV10": 0.7, "RPBE": 0.657}, {"member": "Ru", "note": "Its own record lists a doubt, and the adatom is only metastable on the surface.", "PBEsol": 0.791, "r²SCAN+rVV10": 0.693, "RPBE": 0.632}, {"member": "Rh", "note": "Its own record lists a doubt.", "PBEsol": 0.724, "r²SCAN+rVV10": 0.67, "RPBE": 0.595}, {"member": "Pd", "note": "Its own record lists a doubt.", "PBEsol": 0.515, "r²SCAN+rVV10": 0.494, "RPBE": 0.41}, {"member": "Ag", "note": "Its own record lists a doubt.", "PBEsol": 0.351, "r²SCAN+rVV10": 0.345, "RPBE": 0.262}, {"member": "In", "note": "Its own record lists a doubt.", "PBEsol": 0.395, "r²SCAN+rVV10": 0.403, "RPBE": 0.32}, {"member": "Sn", "note": "Its own record lists a doubt.", "PBEsol": 0.491, "r²SCAN+rVV10": 0.498, "RPBE": 0.429}, {"member": "Sb", "note": "Its own record lists a doubt.", "PBEsol": 0.6, "r²SCAN+rVV10": 0.594, "RPBE": 0.539}, {"member": "Hf", "note": "Its own record lists a doubt, and the adatom is only metastable on the surface.", "PBEsol": 0.76, "r²SCAN+rVV10": 0.767, "RPBE": 0.705}, {"member": "W", "note": "Its own record lists a doubt, and the adatom is only metastable on the surface.", "PBEsol": 1.161, "r²SCAN+rVV10": 1.188, "RPBE": 1.185}, {"member": "Ir", "note": "Its own record lists a doubt.", "PBEsol": 0.887, "r²SCAN+rVV10": 0.798, "RPBE": 0.716}, {"member": "Pt", "note": "Its own record lists a doubt.", "PBEsol": 0.665, "r²SCAN+rVV10": 0.644, "RPBE": 0.553}, {"member": "Au", "note": "Its own record lists a doubt.", "PBEsol": 0.428, "r²SCAN+rVV10": 0.416, "RPBE": 0.323}, {"member": "Bi", "note": "Its own record lists a doubt.", "PBEsol": 0.472, "r²SCAN+rVV10": 0.476, "RPBE": 0.422}], "agreement": {"margin": 0.02, "all methods": {"on_each_member's_sign": {"agree": 24, "disagree": 0}, "on_each_pair's_order": {"agree": 229, "disagree": 18, "too_close_to_tell": 29}}, "r²SCAN+rVV10 against PBEsol": {"on_each_member's_sign": {"agree": 24, "disagree": 0}, "on_each_pair's_order": {"agree": 237, "disagree": 12, "too_close_to_tell": 27}, "mean_difference": -0.0267, "mean_absolute_difference_as_percent_of_the_mean_size": 5.6, "mean_absolute_difference_in_changes_between_members_as_percent_of_their_mean_size": 24.7}, "RPBE against PBEsol": {"on_each_member's_sign": {"agree": 24, "disagree": 0}, "on_each_pair's_order": {"agree": 240, "disagree": 8, "too_close_to_tell": 28}, "mean_difference": -0.0839, "mean_absolute_difference_as_percent_of_the_mean_size": 13.6, "mean_absolute_difference_in_changes_between_members_as_percent_of_their_mean_size": 24.1}}}, {"quantity": "Ehrlich–Schwoebel barrier, by a hop, in eV", "methods_and_checks": ["Plane-wave PAW in the DFT code. Sites and paths were searched on a learned potential that was corrected to each member's first method, and were converged in every semilocal one, while any hybrid's values are single points. The steps lie only four to six rows apart, and wider terraces weren't tried. That, the slab's thinness and its k-mesh can each move a small value by a large part of itself. An Ehrlich–Schwoebel barrier is the descent's saddle less that of the terrace's hop. Against 5 measured barriers along steps, r²SCAN+rVV10's median error is 35% (0.27 eV), and against 10 measured Ehrlich–Schwoebel barriers it is 0.15 eV (120% of their mean size), with 0.68 eV the worst. PBEsol's are 39% and 136%, and RPBE's 30% and 98%. Always guessing the median measured value would err by 18% and 0.05 eV (44%), so both miss our marks. It was noticed afterwards that one measured descent probably counts from a trap at the step's brink. Counted so, r²SCAN+rVV10's median error falls to 0.10 eV (85%), which still misses. Real steps have kinks, at which descent can be easier."], "members": [{"member": "Mg", "note": "Its own record lists a doubt.", "PBEsol": 0.371, "r²SCAN+rVV10": 0.43, "RPBE": 0.33}, {"member": "Al", "note": "Its own record lists a doubt.", "PBEsol": 0.273, "r²SCAN+rVV10": 0.301, "RPBE": 0.21}, {"member": "Ti", "note": "Its own record lists a doubt, and the adatom is only metastable on the surface.", "PBEsol": 0.649, "r²SCAN+rVV10": 0.747, "RPBE": 0.634}, {"member": "Cr", "note": "Its own record lists a doubt.", "PBEsol": 0.397, "r²SCAN+rVV10": 0.409, "RPBE": 0.314}, {"member": "Mn", "note": "Its own record lists a doubt.", "PBEsol": 0.36, "r²SCAN+rVV10": 0.419, "RPBE": 0.301}, {"member": "Fe", "note": "Its own record lists a doubt.", "PBEsol": 0.359, "r²SCAN+rVV10": 0.423, "RPBE": 0.316}, {"member": "Co", "note": "Its own record lists a doubt.", "PBEsol": 0.27, "r²SCAN+rVV10": 0.383, "RPBE": 0.252}, {"member": "Ni", "note": "Its own record lists a doubt.", "PBEsol": 0.282, "r²SCAN+rVV10": 0.364, "RPBE": 0.225}, {"member": "Cu", "note": "Its own record lists a doubt.", "PBEsol": 0.232, "r²SCAN+rVV10": 0.319, "RPBE": 0.191}, {"member": "Zn", "note": "Its own record lists a doubt.", "PBEsol": 0.158, "r²SCAN+rVV10": 0.235, "RPBE": 0.114}, {"member": "Zr", "note": "Its own record lists a doubt, and the adatom is only metastable on the surface.", "PBEsol": 0.872, "r²SCAN+rVV10": 0.972, "RPBE": 0.835}, {"member": "Ru", "note": "Its own record lists a doubt, and the adatom is only metastable on the surface.", "PBEsol": 0.418, "r²SCAN+rVV10": 0.484, "RPBE": 0.339}, {"member": "Rh", "note": "Its own record lists a doubt.", "PBEsol": 0.385, "r²SCAN+rVV10": 0.406, "RPBE": 0.281}, {"member": "Pd", "note": "Its own record lists a doubt.", "PBEsol": 0.314, "r²SCAN+rVV10": 0.382, "RPBE": 0.219}, {"member": "Ag", "note": "Its own record lists a doubt.", "PBEsol": 0.24, "r²SCAN+rVV10": 0.338, "RPBE": 0.189}, {"member": "In", "note": "Its own record lists a doubt.", "PBEsol": 0.228, "r²SCAN+rVV10": 0.285, "RPBE": 0.169}, {"member": "Sn", "note": "Its own record lists a doubt.", "PBEsol": 0.354, "r²SCAN+rVV10": 0.408, "RPBE": 0.291}, {"member": "Sb", "note": "Its own record lists a doubt.", "PBEsol": 0.419, "r²SCAN+rVV10": 0.473, "RPBE": 0.346}, {"member": "Hf", "note": "Its own record lists a doubt, and the adatom is only metastable on the surface.", "PBEsol": 0.824, "r²SCAN+rVV10": 0.926, "RPBE": 0.778}, {"member": "Ir", "note": "Its own record lists a doubt.", "PBEsol": 0.323, "r²SCAN+rVV10": 0.3, "RPBE": 0.192}, {"member": "Pt", "note": "Its own record lists a doubt.", "PBEsol": 0.285, "r²SCAN+rVV10": 0.328, "RPBE": 0.169}, {"member": "Au", "note": "Its own record lists a doubt.", "PBEsol": 0.124, "r²SCAN+rVV10": 0.228, "RPBE": 0.08}, {"member": "Bi", "note": "Its own record lists a doubt.", "PBEsol": 0.456, "r²SCAN+rVV10": 0.516, "RPBE": 0.381}], "agreement": {"margin": 0.02, "all methods": {"on_each_member's_sign": {"agree": 23, "disagree": 0}, "on_each_pair's_order": {"agree": 208, "disagree": 10, "too_close_to_tell": 35}}, "r²SCAN+rVV10 against PBEsol": {"on_each_member's_sign": {"agree": 23, "disagree": 0}, "on_each_pair's_order": {"agree": 212, "disagree": 6, "too_close_to_tell": 35}, "mean_difference": 0.0645, "mean_absolute_difference_as_percent_of_the_mean_size": 17.8, "mean_absolute_difference_in_changes_between_members_as_percent_of_their_mean_size": 19.6}, "RPBE against PBEsol": {"on_each_member's_sign": {"agree": 23, "disagree": 0}, "on_each_pair's_order": {"agree": 214, "disagree": 5, "too_close_to_tell": 34}, "mean_difference": -0.0625, "mean_absolute_difference_as_percent_of_the_mean_size": 16.7, "mean_absolute_difference_in_changes_between_members_as_percent_of_their_mean_size": 17.3}}}, {"quantity": "Ehrlich–Schwoebel barrier, by exchange, in eV", "methods_and_checks": ["Plane-wave PAW in the DFT code. Sites and paths were searched on a learned potential that was corrected to each member's first method, and were converged in every semilocal one, while any hybrid's values are single points. The steps lie only four to six rows apart, and wider terraces weren't tried. That, the slab's thinness and its k-mesh can each move a small value by a large part of itself. An Ehrlich–Schwoebel barrier is the descent's saddle less that of the terrace's hop. Against 5 measured barriers along steps, r²SCAN+rVV10's median error is 35% (0.27 eV), and against 10 measured Ehrlich–Schwoebel barriers it is 0.15 eV (120% of their mean size), with 0.68 eV the worst. PBEsol's are 39% and 136%, and RPBE's 30% and 98%. Always guessing the median measured value would err by 18% and 0.05 eV (44%), so both miss our marks. It was noticed afterwards that one measured descent probably counts from a trap at the step's brink. Counted so, r²SCAN+rVV10's median error falls to 0.10 eV (85%), which still misses. Real steps have kinks, at which descent can be easier."], "members": [{"member": "Mg", "note": "Its own record lists a doubt.", "PBEsol": 0.268, "r²SCAN+rVV10": 0.249, "RPBE": 0.036}, {"member": "Al", "note": "Its own record lists a doubt.", "PBEsol": -0.717, "r²SCAN+rVV10": -0.732, "RPBE": -0.86}, {"member": "Ti", "note": "Its own record lists a doubt, and the adatom is only metastable on the surface.", "PBEsol": -1.002, "r²SCAN+rVV10": -1.083, "RPBE": -1.133}, {"member": "Cr", "note": "Its own record lists a doubt.", "PBEsol": -0.513, "r²SCAN+rVV10": -0.069, "RPBE": -0.352}, {"member": "Mn", "note": "Its own record lists a doubt.", "PBEsol": -0.157, "r²SCAN+rVV10": 0.012, "RPBE": -0.191}, {"member": "Fe", "note": "Its own record lists a doubt.", "PBEsol": -0.595, "r²SCAN+rVV10": -0.608, "RPBE": -0.621}, {"member": "Co", "note": "Its own record lists a doubt.", "PBEsol": -0.598, "r²SCAN+rVV10": -0.293, "RPBE": -0.49}, {"member": "Ni", "note": "Its own record lists a doubt.", "PBEsol": -0.36, "r²SCAN+rVV10": -0.232, "RPBE": -0.306}, {"member": "Cu", "note": "Its own record lists a doubt.", "PBEsol": 0.086, "r²SCAN+rVV10": 0.058, "RPBE": 0.088}, {"member": "Zn", "note": "Its own record lists a doubt.", "PBEsol": 0.053, "r²SCAN+rVV10": 0.004, "RPBE": 0.043}, {"member": "Zr", "note": "Its own record lists a doubt, and the adatom is only metastable on the surface.", "PBEsol": -0.851, "r²SCAN+rVV10": -0.87, "RPBE": -0.956}, {"member": "Ru", "note": "Its own record lists a doubt, and the adatom is only metastable on the surface.", "PBEsol": -0.745, "r²SCAN+rVV10": -0.511, "RPBE": -0.616}, {"member": "Rh", "note": "Its own record lists a doubt.", "PBEsol": -0.458, "r²SCAN+rVV10": -0.312, "RPBE": -0.382}, {"member": "Pd", "note": "Its own record lists a doubt.", "PBEsol": 0.111, "r²SCAN+rVV10": 0.107, "RPBE": 0.142}, {"member": "Ag", "note": "Its own record lists a doubt.", "PBEsol": 0.556, "r²SCAN+rVV10": 0.54, "RPBE": 0.545}, {"member": "In", "note": "Its own record lists a doubt.", "PBEsol": 0.176, "r²SCAN+rVV10": 0.187, "RPBE": 0.198}, {"member": "Sn", "note": "Its own record lists a doubt.", "PBEsol": -0.163, "r²SCAN+rVV10": -0.139, "RPBE": -0.183}, {"member": "Sb", "note": "Its own record lists a doubt.", "PBEsol": -0.381, "r²SCAN+rVV10": -0.364, "RPBE": -0.435}, {"member": "Hf", "note": "Its own record lists a doubt, and the adatom is only metastable on the surface.", "PBEsol": -1.007, "r²SCAN+rVV10": -1.083, "RPBE": -1.097}, {"member": "Ir", "note": "Its own record lists a doubt.", "PBEsol": -0.968, "r²SCAN+rVV10": -0.828, "RPBE": -0.851}, {"member": "Pt", "note": "Its own record lists a doubt.", "PBEsol": -0.343, "r²SCAN+rVV10": -0.33, "RPBE": -0.283}, {"member": "Au", "note": "Its own record lists a doubt.", "PBEsol": 0.3, "r²SCAN+rVV10": 0.295, "RPBE": 0.364}, {"member": "Bi", "note": "Its own record lists a doubt.", "PBEsol": -0.036, "r²SCAN+rVV10": -0.023, "RPBE": -0.101}], "agreement": {"margin": 0.02, "all methods": {"on_each_member's_sign": {"agree": 21, "disagree": 0, "too_close_to_tell": 2}, "on_each_pair's_order": {"agree": 229, "disagree": 16, "too_close_to_tell": 8}}, "r²SCAN+rVV10 against PBEsol": {"on_each_member's_sign": {"agree": 21, "disagree": 0, "too_close_to_tell": 2}, "on_each_pair's_order": {"agree": 234, "disagree": 12, "too_close_to_tell": 7}, "mean_difference": 0.0573, "mean_absolute_difference_as_percent_of_the_mean_size": 18.9, "mean_absolute_difference_in_changes_between_members_as_percent_of_their_mean_size": 24.9}, "RPBE against PBEsol": {"on_each_member's_sign": {"agree": 23, "disagree": 0}, "on_each_pair's_order": {"agree": 238, "disagree": 8, "too_close_to_tell": 7}, "mean_difference": -0.00422, "mean_absolute_difference_as_percent_of_the_mean_size": 16.7, "mean_absolute_difference_in_changes_between_members_as_percent_of_their_mean_size": 20.9}}}, {"quantity": "energy at the step's foot, from the terrace, in eV", "methods_and_checks": ["Plane-wave PAW in the DFT code. Sites and paths were searched on a learned potential that was corrected to each member's first method, and were converged in every semilocal one, while any hybrid's values are single points. The steps lie only four to six rows apart, and wider terraces weren't tried. That, the slab's thinness and its k-mesh can each move a small value by a large part of itself. It is negative where the step's foot binds the adatom more strongly than the terrace does. It wasn't checked against measurements."], "members": [{"member": "Mg", "note": "Its own record lists a doubt.", "PBEsol": -0.459, "r²SCAN+rVV10": -0.417, "RPBE": -0.39}, {"member": "Al", "note": "Its own record lists a doubt.", "PBEsol": -0.428, "r²SCAN+rVV10": -0.367, "RPBE": -0.334}, {"member": "Ti", "note": "Its own record lists a doubt, and the adatom is only metastable on the surface.", "PBEsol": -0.473, "r²SCAN+rVV10": -0.423, "RPBE": -0.375}, {"member": "Cr", "note": "Its own record lists a doubt.", "PBEsol": -0.496, "r²SCAN+rVV10": -0.452, "RPBE": -0.405}, {"member": "Mn", "note": "Its own record lists a doubt.", "PBEsol": -0.429, "r²SCAN+rVV10": -0.421, "RPBE": -0.337}, {"member": "Fe", "note": "Its own record lists a doubt.", "PBEsol": -0.4, "r²SCAN+rVV10": -0.365, "RPBE": -0.315}, {"member": "Co", "note": "Its own record lists a doubt.", "PBEsol": -0.392, "r²SCAN+rVV10": -0.342, "RPBE": -0.296}, {"member": "Ni", "note": "Its own record lists a doubt.", "PBEsol": -0.385, "r²SCAN+rVV10": -0.376, "RPBE": -0.3}, {"member": "Cu", "note": "Its own record lists a doubt.", "PBEsol": -0.329, "r²SCAN+rVV10": -0.333, "RPBE": -0.248}, {"member": "Zn", "note": "Its own record lists a doubt.", "PBEsol": -0.338, "r²SCAN+rVV10": -0.311, "RPBE": -0.243}, {"member": "Zr", "note": "Its own record lists a doubt, and the adatom is only metastable on the surface.", "PBEsol": -0.666, "r²SCAN+rVV10": -0.621, "RPBE": -0.558}, {"member": "Nb", "note": "Its own record lists a doubt, and the adatom is only metastable on the surface.", "r²SCAN+rVV10": -0.583, "RPBE": -0.472}, {"member": "Mo", "note": "Its own record lists a doubt, and the adatom is only metastable on the surface.", "r²SCAN+rVV10": -0.514, "RPBE": -0.428}, {"member": "Ru", "note": "Its own record lists a doubt, and the adatom is only metastable on the surface.", "PBEsol": -0.485, "r²SCAN+rVV10": -0.431, "RPBE": -0.346}, {"member": "Rh", "note": "Its own record lists a doubt.", "PBEsol": -0.447, "r²SCAN+rVV10": -0.437, "RPBE": -0.322}, {"member": "Pd", "note": "Its own record lists a doubt.", "PBEsol": -0.347, "r²SCAN+rVV10": -0.368, "RPBE": -0.245}, {"member": "Ag", "note": "Its own record lists a doubt.", "PBEsol": -0.327, "r²SCAN+rVV10": -0.341, "RPBE": -0.216}, {"member": "In", "note": "Its own record lists a doubt.", "PBEsol": -0.447, "r²SCAN+rVV10": -0.421, "RPBE": -0.317}, {"member": "Sn", "note": "Its own record lists a doubt.", "PBEsol": -0.427, "r²SCAN+rVV10": -0.391, "RPBE": -0.309}, {"member": "Sb", "note": "Its own record lists a doubt.", "PBEsol": -0.323, "r²SCAN+rVV10": -0.275, "RPBE": -0.215}, {"member": "Hf", "note": "Its own record lists a doubt, and the adatom is only metastable on the surface.", "PBEsol": -0.686, "r²SCAN+rVV10": -0.657, "RPBE": -0.582}, {"member": "Ta", "note": "Its own record lists a doubt, and the adatom is only metastable on the surface.", "PBEsol": -0.653, "r²SCAN+rVV10": -0.617, "RPBE": -0.505}, {"member": "Ir", "note": "Its own record lists a doubt.", "PBEsol": -0.558, "r²SCAN+rVV10": -0.473, "RPBE": -0.365}, {"member": "Pt", "note": "Its own record lists a doubt.", "PBEsol": -0.413, "r²SCAN+rVV10": -0.411, "RPBE": -0.278}, {"member": "Au", "note": "Its own record lists a doubt.", "PBEsol": -0.316, "r²SCAN+rVV10": -0.332, "RPBE": -0.186}, {"member": "Bi", "note": "Its own record lists a doubt.", "PBEsol": -0.317, "r²SCAN+rVV10": -0.276, "RPBE": -0.21}]}, {"quantity": "adsorption energy at the step's foot, in eV", "methods_and_checks": ["Plane-wave PAW in the DFT code. Sites and paths were searched on a learned potential that was corrected to each member's first method, and were converged in every semilocal one, while any hybrid's values are single points. The steps lie only four to six rows apart, and wider terraces weren't tried. That, the slab's thinness and its k-mesh can each move a small value by a large part of itself. An adsorption energy is from the clean slab and the free atom, and is negative where the atom binds. Against 26 measured adsorption energies of metal atoms, nearly all on metals, r²SCAN+rVV10's median error is 26% (0.53 eV; always guessing the measured median gives 15%), and it binds too strongly in 21. That misses our mark of 10%."], "members": [{"member": "Mg", "note": "Its own record lists a doubt.", "PBEsol": -3.766, "r²SCAN+rVV10": -3.813, "RPBE": -2.995}, {"member": "Al", "note": "Its own record lists a doubt.", "PBEsol": -6.174, "r²SCAN+rVV10": -6.056, "RPBE": -5.199}, {"member": "Ti", "note": "Its own record lists a doubt, and the adatom is only metastable on the surface.", "PBEsol": -8.006, "r²SCAN+rVV10": -7.001, "RPBE": -6.665}, {"member": "Cr", "note": "Its own record lists a doubt.", "PBEsol": -4.398, "r²SCAN+rVV10": -3.909, "RPBE": -3.396}, {"member": "Mn", "note": "Its own record lists a doubt.", "PBEsol": -4.918, "r²SCAN+rVV10": -4.643, "RPBE": -3.835}, {"member": "Fe", "note": "Its own record lists a doubt.", "PBEsol": -5.581, "r²SCAN+rVV10": -5.188, "RPBE": -4.326}, {"member": "Co", "note": "Its own record lists a doubt.", "PBEsol": -5.116, "r²SCAN+rVV10": -4.668, "RPBE": -3.839}, {"member": "Ni", "note": "Its own record lists a doubt.", "PBEsol": -4.897, "r²SCAN+rVV10": -4.572, "RPBE": -3.689}, {"member": "Cu", "note": "Its own record lists a doubt.", "PBEsol": -4.074, "r²SCAN+rVV10": -4.101, "RPBE": -3.04}, {"member": "Zn", "note": "Its own record lists a doubt.", "PBEsol": -2.996, "r²SCAN+rVV10": -3.08, "RPBE": -2.009}, {"member": "Zr", "note": "Its own record lists a doubt, and the adatom is only metastable on the surface.", "PBEsol": -9.412, "r²SCAN+rVV10": -8.557, "RPBE": -7.906}, {"member": "Nb", "note": "Its own record lists a doubt, and the adatom is only metastable on the surface.", "PBEsol": -8.576, "r²SCAN+rVV10": -7.539, "RPBE": -7.026}, {"member": "Mo", "note": "Its own record lists a doubt, and the adatom is only metastable on the surface.", "PBEsol": -6.207, "r²SCAN+rVV10": -4.996, "RPBE": -4.634}, {"member": "Ru", "note": "Its own record lists a doubt, and the adatom is only metastable on the surface.", "PBEsol": -5.969, "r²SCAN+rVV10": -5.357, "RPBE": -4.44}, {"member": "Rh", "note": "Its own record lists a doubt.", "PBEsol": -5.445, "r²SCAN+rVV10": -4.786, "RPBE": -3.955}, {"member": "Pd", "note": "Its own record lists a doubt.", "PBEsol": -4.095, "r²SCAN+rVV10": -4.105, "RPBE": -2.839}, {"member": "Ag", "note": "Its own record lists a doubt.", "PBEsol": -3.365, "r²SCAN+rVV10": -3.464, "RPBE": -2.343}, {"member": "In", "note": "Its own record lists a doubt.", "PBEsol": -4.819, "r²SCAN+rVV10": -4.796, "RPBE": -3.699}, {"member": "Sn", "note": "Its own record lists a doubt.", "PBEsol": -6.124, "r²SCAN+rVV10": -5.949, "RPBE": -4.908}, {"member": "Sb", "note": "Its own record lists a doubt.", "PBEsol": -5.93, "r²SCAN+rVV10": -5.569, "RPBE": -4.64}, {"member": "Hf", "note": "Its own record lists a doubt, and the adatom is only metastable on the surface.", "PBEsol": -9.602, "r²SCAN+rVV10": -9.157, "RPBE": -8.069}, {"member": "Ta", "note": "Its own record lists a doubt, and the adatom is only metastable on the surface.", "PBEsol": -9.864, "r²SCAN+rVV10": -9.086, "RPBE": -8.185}, {"member": "W", "note": "Its own record lists a doubt, and the adatom is only metastable on the surface.", "PBEsol": -8.111, "r²SCAN+rVV10": -7.024, "RPBE": -6.549}, {"member": "Ir", "note": "Its own record lists a doubt.", "PBEsol": -6.505, "r²SCAN+rVV10": -5.784, "RPBE": -4.824}, {"member": "Pt", "note": "Its own record lists a doubt.", "PBEsol": -5.732, "r²SCAN+rVV10": -5.441, "RPBE": -4.256}, {"member": "Au", "note": "Its own record lists a doubt.", "PBEsol": -3.921, "r²SCAN+rVV10": -4.007, "RPBE": -2.742}, {"member": "Bi", "note": "Its own record lists a doubt.", "PBEsol": -5.475, "r²SCAN+rVV10": -5.062, "RPBE": -4.205}], "agreement": {"margin": 0.02, "all methods": {"on_each_member's_sign": {"agree": 27, "disagree": 0}, "on_each_pair's_order": {"agree": 326, "disagree": 23, "too_close_to_tell": 2}}, "r²SCAN+rVV10 against PBEsol": {"on_each_member's_sign": {"agree": 27, "disagree": 0}, "on_each_pair's_order": {"agree": 331, "disagree": 18, "too_close_to_tell": 2}, "mean_difference": 0.421, "mean_absolute_difference_as_percent_of_the_mean_size": 7.6, "mean_absolute_difference_in_changes_between_members_as_percent_of_their_mean_size": 21.2}, "RPBE against PBEsol": {"on_each_member's_sign": {"agree": 27, "disagree": 0}, "on_each_pair's_order": {"agree": 338, "disagree": 10, "too_close_to_tell": 3}, "mean_difference": 1.29, "mean_absolute_difference_as_percent_of_the_mean_size": 21.9, "mean_absolute_difference_in_changes_between_members_as_percent_of_their_mean_size": 13.1}}}]}